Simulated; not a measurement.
{"formula": "Mg30CrVO32", "space_group": "P4/mmm", "property": "refractive index and optical absorption", "method": {"name": "r²SCAN+U by independent particles, moved to HSE06's gap, without excitons, local fields, phonons or spin–orbit coupling", "program": "dft", "known_error": "We have no test on magnets, and in our tests on 54 other crystals with direct gaps over 1.2 eV, it missed the refractive index measured below the gap by 3% on average."}, "notes": ["In a magnet one shift for all transitions is crude, and those within an ion's own shell, which colour many such crystals, are missing.", "The onsets share the error of HSE06's gap. In our tests on 44 magnetic insulators of 3d metals, HSE06 missed the measured gap, mostly an edge of absorption, by 0.7 eV on average, and was usually too wide.", "The remaining notes are on the crystal's structure and ground state.", "In our tests on oxides, the gap in r²SCAN with a U missed measured ones by 0.5 eV on average, and was about as often too wide as too narrow.", "r²SCAN+U can choose the wrong magnetic order, or give one to a crystal that really has none."], "caution": "The crystal's structure or ground state is in some doubt; see the notes after the results.", "values": {"refractive_index_at_long_wavelengths": 1.7, "electronic_permittivity": 2.89, "refractive_index_at_589_nm": 1.72, "refractive_index_at_589_nm_by_polarisation": {"across c": 1.71, "along c": 1.72}, "birefringence_at_long_wavelengths": 0.005, "birefringence_at_589_nm": 0.006, "abbe_number": 64, "onset_of_direct_absorption_at_1_per_μm_eV": 5.48, "onset_above_band_gap_eV": 2.69, "onset_of_direct_absorption_at_10_per_μm_eV": 5.55, "direct_absorption_at_589_nm_per_μm": 0, "efficiency_of_an_ideal_solar_cell_0.5_μm_thick_by_direct_absorption_percent": 0.2}, "structure": {"cell": {"a": 8.452, "c": 8.394}, "sites": [["Mg", "1a", 0, 0, 0], ["Mg", "1b", 0, 0, 0.5], ["Mg", "2e", 0, 0.5, 0.5], ["Mg", "2f", 0, 0.5, 0], ["Mg", "4j", 0.2493, 0.2493, 0], ["Mg", "4k", 0.2496, 0.2496, 0.5], ["Mg", "8s", 0.2498, 0, 0.2499], ["Mg", "8t", 0.2477, 0.5, 0.2491], ["Cr", "1c", 0.5, 0.5, 0], ["V", "1d", 0.5, 0.5, 0.5], ["O", "2g", 0, 0, 0.2504], ["O", "2h", 0.5, 0.5, 0.2439], ["O", "4i", 0, 0.5, 0.2513], ["O", "4l", 0.2486, 0, 0], ["O", "4m", 0.2495, 0, 0.5], ["O", "4n", 0.2402, 0.5, 0], ["O", "4o", 0.2463, 0.5, 0.5], ["O", "8r", 0.2505, 0.2505, 0.2501]], "relaxed_in": "r²SCAN+U (U = 1 eV on Cr and 1 eV on V)", "starting_structure": "a calculated one from the Materials Project"}, "ground_state": {"method": "r²SCAN+U", "program": "dft", "energy_above_hull_meV_per_atom": 22, "magnetic_order": "ferrimagnetic", "kind_of_order_is_decided_in_this_method": false}, "notes_on_the_results": {"notes": ["Every transition is moved up by 1.37 eV, which makes the least direct gap 2.84 eV, as in HSE06. The band gap in HSE06 is 2.79 eV, and without phonons nothing is absorbed between the two. The calculated cell is nearly 32 copies of a smaller one, whose bands it folds together, so the least direct gap here may be an indirect gap of that smaller cell.", "The transition across r²SCAN+U's least direct gap, at Γ in this cell's folded zone, is forbidden or nearly so: its Kane energy 2|p|²/m is under 0.01 eV. No transition at that point up to 3.0 eV higher has a mean Kane energy of 1 eV.", "Direct absorption that is under 1 per μm, but can still matter in a thick piece, begins at the least direct gap of 2.84 eV.", "Some polarisation reaches 1 per μm at 5.47 eV, and each has done so by 6.32 eV. But they don't all reach it at once until 6.92 eV. By axis, it is first reached at 6.31 eV across c and 5.47 eV along c.", "Up to 10 eV, the mean ε₂, smoothed by 0.1 eV, has a peak of 0.29 at 5.6 eV.", "Sunlight (AM1.5G) offers 3.2 mA/cm² above the band gap of 2.79 eV, of which a film 500 nm thick on a mirror, with no reflection at its front, absorbs 0.1. With only the radiative loss of a perfect absorber with that gap, a film's efficiency would be 0.2%.", "The remaining notes are on the crystal's structure and ground state.", "The lowest calculated mixture of competing phases rests on the fitted energy of Cr, with which that metal's compounds are usually off by 0.1 eV for each of its atoms, and seldom by over 0.3. Alloys and other metal-rich compounds of Cr are left out in r²SCAN+U, and one of them might lower the mixture.", "The magnetic order is undecided, since the lowest states are too close to rank with confidence."]}, "run_times": {"this_property": ["HSE06 single point with band energies (64 atoms, 8 k-points, bands at 3 k-points, spin-polarised): 76 s on 32 vCPUs (Intel Xeon).", "r²SCAN+U single point with independent-particle optics (64 atoms, 96 k-points, 48-point k-mesh for the optics, 419 bands, k·p interpolation between the k-points, spin-polarised): 4.4 min on 16 vCPUs (Intel Xeon).", "r²SCAN+U single point with independent-particle optics (64 atoms, 96 k-points, 1 k-point for the optics, 86 empty bands, spin-polarised): 2.2 min on 16 vCPUs (Intel Xeon).", "Together these used 2.4 vCPU-hours."]}}